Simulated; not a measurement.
{"material": "amorphous LaAlO₃", "defect": "O vacancy", "method": "These results are calculated by density functional theory, in the hybrid HSE06 unless a key names another functional. The film is modelled by 6 periodic cells, with no surface, which were chosen from 8 for a low energy and a wide gap. First the learned potential PET-MAD-S 1.6 quenched them from the melt at about 60 K/ps, with springs to keep hot anions from pairing. r²SCAN then aged each by keeping whichever of over 100 local disturbances lowered it, and r²SCAN+rVV10 relaxed it to zero stress. Plain r²SCAN then relaxed its atoms once more. Each site is a random O atom of a cell. The film only relaxes about the defect, and isn't melted or annealed with it. The search can move the defect by a bond or more, and to another place at each charge. Our plane-wave PAW DFT code relaxed each charge at fixed volume and spin, first in r²SCAN (500 eV) from distorted starts and from the neighbouring charges' structures, and then in HSE06 (450 eV) from the best of those, at the k-point (¼, ¼, ¼), with Γ too for the band edges. Spin–orbit coupling and zero-point motion are left out. Charged cells have Kumagai and Oba's correction, and vertical levels that of Gake et al., both in our own code, with the film's dielectric constants from perturbation theory in r²SCAN, at Γ in one to three of its cells.", "known_error": "In our tests, mostly on vacancies, H and main-group guests in oxides and nitrides, a site's thermodynamic level in HSE06 moved by 0.05 eV in VASP at the same structures (root mean square), by 0.2 in a cell four times as large, and by 0.2 with 60% more starts, which moved a mean of six sites by 0.1. Most hardly moved, and a few by 1 eV or more. Those starts moved HSE06's vertical levels by 0.4 eV, and formation energies in both HSE06 and r²SCAN by 0.2, apart from two sites in Si₃N₄. Where we compared them, HSE06's gaps of such cells lay from about 1.5 eV under measured ones (SiO₂ and AlN) to about 1 over (Nb₂O₅), so whether a level near an edge is in a real film's gap isn't settled.", "check_against_measurements": "In HSE06, eleven vertical levels in amorphous oxides were 0.9 eV from measured absorption, photoemission and detrapping energies (root mean square), which misses our bar of 0.6, though an absorption also has the attraction that these leave out. The error in a change was 1.2 eV, against 2.1 for predicting none. HSE06's thermodynamic levels in two silicate glasses failed against redox potentials in melts: under 80% of pairs were in order, and changes were worse than predicting none. A melt compensates each charge and these cells don't, and the errors follow the defect's charge, by about 1 eV for each unit.", "definitions": "A level is the Fermi level at which two relaxed charges are equal in energy, whatever barrier lies between them. A vertical level keeps the atoms of its first charge, and has no attraction between electron and hole. Each method's edges are its own highest filled and lowest empty levels of the same cell with nothing added. They can be tail states, and they and the film's own traps can lie on the miscoordinated atoms that a fast quench leaves. U is the level at which a charge gains an electron less that at which it loses one. It is given only at sites where every carrier is on or beside the defect, so its mean needn't be the difference of the mean levels. A carrier counts as spread if under about half of it lies in a sphere of 15 atoms' volume. So small a cell can't hold a shallow, hydrogen-like state. A state with no unpaired electron is spin-restricted. Each method has its own state of each charge, which is the lowest that it found, except that one with a spread carrier has to be 0.7 eV lower to count, and one with a carrier trapped elsewhere 0.5 eV. Charges that weren't tried can be lower, as the film itself can trap further carriers. A bond is any contact within 0.45 Å of the covalent radii's sum that no third atom bridges at over 80°. Formation energies have the Fermi level at the method's own valence edge, and exchange atoms with O₂ molecules. They leave out what the glass itself gained, where undoing the defect shows a gain. That as first relaxed is of the vacancy where it was made, with no search. An atom's spin or share is that in its Voronoi cell.", "charges_tried": ["+2", "+1", "0", "−1", "−2"], "site": "1 of 6", "place_angstrom": [0.01, 11.2, 3.86], "bonds_of_the_O_that_was_there_in_r2scan": "Al at 1.73, Al at 1.73, La at 2.46 Å", "the_host_cells_atoms_by_number_of_bonds_in_r2scan": {"Al": {"4": 18, "5": 3}, "La": {"6": 6, "7": 9, "8": 5, "9": 1}, "O": {"3": 19, "4": 42, "5": 2}}, "structure_before_relaxing_made_from_the_r2scan_host": {"lattice_angstrom": [[11.308, -0.097, 0.206], [-0.097, 11.416, 0.007], [0.204, 0.007, 11.607]], "positions_angstrom": {"Al1": [1.47, 2.74, 6.25], "Al2": [2.61, 8.55, 4.9], "Al3": [5.11, 5.37, 9.05], "Al4": [10.72, 0.56, 5.37], "Al5": [3.9, 3.0, 1.41], "Al6": [9.84, 9.94, 7.42], "Al7": [2.59, 4.5, 3.79], "Al8": [10.85, 7.65, 5.43], "Al9": [9.4, 4.23, 0.49], "Al10": [3.88, 0.74, 11.05], "Al11": [4.68, 2.21, 4.29], "Al12": [1.26, 10.45, 0.66], "Al13": [3.54, 9.13, 10.35], "Al14": [1.08, 6.88, 10.67], "Al15": [7.06, 7.38, 7.76], "Al16": [10.46, 9.15, 10.4], "Al17": [0.74, 9.8, 3.15], "Al18": [0.61, 4.41, 1.35], "Al19": [4.67, 7.02, 3.39], "Al20": [3.34, 0.16, 5.91], "Al21": [7.64, 9.97, 2.11], "La22": [6.93, 4.98, 2.39], "La23": [7.05, 3.17, 10.75], "La24": [7.0, 4.27, 6.32], "La25": [4.63, 10.68, 2.52], "La26": [1.61, 1.46, 2.86], "La27": [2.09, 5.69, 7.29], "La28": [3.55, 5.96, 0.56], "La29": [10.14, 7.19, 1.77], "La30": [7.06, 10.79, 10.01], "La31": [7.03, 7.64, 11.42], "La32": [4.37, 8.85, 7.37], "La33": [9.77, 5.81, 8.59], "La34": [1.37, 3.31, 9.9], "La35": [1.24, 11.2, 8.58], "La36": [10.24, 0.76, 11.65], "La37": [6.98, 11.3, 6.13], "La38": [7.73, 7.98, 4.71], "La39": [4.73, 2.14, 8.08], "La40": [10.33, 4.53, 4.85], "La41": [9.42, 1.89, 8.11], "La42": [8.16, 1.67, 3.16], "O43": [8.83, -0.09, 1.9], "O44": [5.46, 1.11, 10.31], "O45": [1.05, 4.07, 3.05], "O46": [3.28, 5.95, 3.18], "O47": [8.37, 1.33, 10.23], "O48": [6.22, 4.05, 8.69], "O49": [2.42, 3.74, 0.78], "O50": [3.03, 7.37, 6.08], "O51": [0.83, 0.72, 0.96], "O52": [9.27, 3.98, 6.99], "O53": [4.03, 8.61, 3.82], "O54": [9.3, 4.18, 10.26], "O55": [8.14, 8.28, 2.21], "O56": [8.94, 9.78, 10.97], "O57": [5.25, 9.03, 9.96], "O58": [11.01, 3.25, 0.4], "O59": [10.76, 9.21, 8.68], "O60": [0.2, 9.25, 1.59], "O61": [5.29, 3.91, 0.98], "O62": [2.28, 4.11, 5.46], "O63": [8.03, 6.43, 6.65], "O64": [5.95, 1.5, 3.35], "O65": [5.06, 2.96, 5.77], "O66": [0.86, 5.82, 9.3], "O67": [6.89, 10.2, 3.76], "O68": [5.47, 5.98, 10.64], "O69": [3.55, 4.52, 8.88], "O70": [0.3, 2.2, 5.05], "O71": [9.04, 0.99, 5.26], "O72": [10.21, 4.85, 2.09], "O73": [9.87, 6.86, 4.19], "O74": [2.8, 9.53, 8.83], "O75": [7.05, 1.78, 7.45], "O76": [2.47, 1.4, 6.81], "O77": [3.68, 3.2, 3.19], "O78": [5.31, 6.98, 1.72], "O79": [2.21, 10.49, 2.44], "O80": [11.23, 1.38, 9.61], "O81": [0.78, 3.56, 7.61], "O82": [0.45, 10.33, 10.75], "O83": [5.43, 6.63, 7.86], "O84": [3.59, 0.8, 4.32], "O85": [8.13, 3.95, 4.2], "O86": [8.21, 5.77, 0.66], "O87": [6.28, 10.05, 0.96], "O88": [6.06, 6.34, 4.24], "O89": [0.99, 5.96, 0.57], "O90": [4.71, 11.34, 6.86], "O91": [3.79, 1.29, 1.13], "O92": [8.23, 3.04, 1.16], "O93": [2.86, 1.42, 9.79], "O94": [11.26, 6.31, 6.47], "O95": [3.17, 10.48, 11.45], "O96": [10.81, 7.54, 10.97], "O97": [0.94, 8.45, 4.29], "O98": [9.76, 8.92, 5.99], "O99": [7.98, 7.35, 9.24], "O100": [2.65, 7.69, 10.85], "O101": [6.69, 8.86, 6.8], "O102": [10.95, -0.05, 6.99], "O103": [2.56, 10.01, 5.87], "O104": [8.41, 10.8, 7.94]}}, "gap_in_hse06_ev": 5.22, "gap_in_r2scan_ev": 4.06, "levels": [{"charges": "+2/+1", "above_valence_edge_in_hse06_ev": 3.24, "below_conduction_edge_in_hse06_ev": 1.98, "above_valence_edge_in_r2scan_ev": 2.43}, {"charges": "+1/0", "above_valence_edge_in_hse06_ev": 3.58, "below_conduction_edge_in_hse06_ev": 1.63, "above_valence_edge_in_r2scan_ev": 2.89}, {"charges": "0/−1", "above_valence_edge_in_hse06_ev": 4.45, "below_conduction_edge_in_hse06_ev": 0.77, "above_valence_edge_in_r2scan_ev": 3.63}, {"charges": "−1/−2", "above_valence_edge_in_hse06_ev": 5.21, "below_conduction_edge_in_hse06_ev": 0.0, "above_valence_edge_in_r2scan_ev": 4.42}], "vertical_levels": [{"from_charge": "+2", "to_charge": "+1", "above_valence_edge_in_hse06_ev": 4.86, "below_conduction_edge_in_hse06_ev": 0.36}, {"from_charge": "+1", "to_charge": "+2", "above_valence_edge_in_hse06_ev": 1.46, "below_conduction_edge_in_hse06_ev": 3.76}, {"from_charge": "+1", "to_charge": "0", "above_valence_edge_in_hse06_ev": 4.88, "below_conduction_edge_in_hse06_ev": 0.34}, {"from_charge": "0", "to_charge": "+1", "above_valence_edge_in_hse06_ev": 0.52, "below_conduction_edge_in_hse06_ev": 4.69}, {"from_charge": "−1", "to_charge": "0", "above_valence_edge_in_hse06_ev": 3.38, "below_conduction_edge_in_hse06_ev": 1.84}, {"from_charge": "−1", "to_charge": "−2", "above_valence_edge_in_hse06_ev": 5.92, "below_conduction_edge_in_hse06_ev": -0.7, "notes_on_hse06": ["Here it lies within the conduction band."]}, {"from_charge": "−2", "to_charge": "−1", "above_valence_edge_in_hse06_ev": 4.49, "below_conduction_edge_in_hse06_ev": 0.73}], "u_by_charge_in_hse06_ev": {"+1": 0.35, "0": 0.87, "−1": 0.76}, "neutral_formation_energy_as_first_relaxed_in_hse06_ev": 6.04, "neutral_formation_energy_as_first_relaxed_in_r2scan_ev": 6.31, "states_in_hse06": [{"charge": "+2", "unpaired_electrons": 0, "lowest_of_the_charges_tried_at_fermi_levels": "below 3.24 eV", "formation_energy_in_hse06_ev": -0.84, "formation_energy_in_r2scan_ev": 0.99, "correction_included_in_hse06_ev": 0.34, "O_atoms_that_moved_over_1.2_angstrom_and_may_have_moved_the_defect": 1, "unpaired_electrons_tried_in_either_method": [0], "starts": {"HSE06": 1, "r²SCAN": 15}, "largest_force_ev_per_angstrom": 0.026, "relaxed_positions_of_atoms_that_moved_over_0.15_angstrom": {"Al12": [1.15, 10.45, 0.49], "Al17": [0.44, 9.72, 3.34], "Al19": [4.61, 7.13, 3.25], "La25": [4.86, 10.73, 2.54], "La26": [1.58, 1.67, 2.88], "La36": [10.26, 0.97, 11.67], "O43": [8.98, -0.08, 1.92], "O51": [0.89, 0.6, 1.13], "O53": [3.85, 8.71, 3.66], "O55": [8.3, 8.34, 2.23], "O56": [8.79, 9.58, 10.95], "O60": [0.68, 9.28, 1.73], "O74": [2.89, 9.71, 8.89], "O78": [5.27, 7.09, 1.59], "O79": [0.18, 11.27, 3.91], "O82": [0.26, 10.41, 10.75], "O87": [6.38, 10.2, 0.97], "O88": [6.02, 6.5, 4.1]}}, {"charge": "+1", "unpaired_electrons": 1, "carriers": "on or beside the defect", "lowest_of_the_charges_tried_at_fermi_levels": "above 3.24 eV and below 3.58 eV", "formation_energy_in_hse06_ev": 2.4, "formation_energy_in_r2scan_ev": 3.41, "correction_included_in_hse06_ev": 0.06, "O_atoms_that_moved_over_1.2_angstrom_and_may_have_moved_the_defect": 1, "atoms_with_most_spin": [{"atom": "Al17", "spin": 0.44, "from_where_the_vacancy_was_made_angstrom": 1.7, "bonds": "O at 1.72, O at 1.73, O at 1.78 Å"}], "unpaired_electrons_tried_in_either_method": [1], "starts": {"HSE06": 1, "r²SCAN": 28}, "largest_force_ev_per_angstrom": 0.034, "relaxed_positions_of_atoms_that_moved_over_0.15_angstrom": {"Al12": [1.12, 10.46, 0.49], "La25": [4.76, 10.71, 2.6], "La36": [10.24, 1.0, 11.67], "O56": [8.75, 9.54, 10.95], "O60": [0.57, 9.23, 1.64], "O74": [2.83, 9.67, 8.89], "O79": [0.06, 11.22, 3.86], "O82": [0.22, 10.43, 10.74]}}, {"charge": "0", "unpaired_electrons": 0, "carriers": "on or beside the defect", "lowest_of_the_charges_tried_at_fermi_levels": "above 3.58 eV and below 4.45 eV", "formation_energy_in_hse06_ev": 5.98, "formation_energy_in_r2scan_ev": 6.3, "shortest_new_or_shortened_unbridged_contacts_between_the_films_cations": ["Al4–Al17 at 2.78 Å"], "other_minima": [{"uncorrected_energy_over_this_in_hse06_ev": 0.05, "unpaired_electrons": 0}], "unpaired_electrons_tried_in_either_method": [0, 2], "starts": {"HSE06": 2, "r²SCAN": 42}, "largest_force_ev_per_angstrom": 0.019, "relaxed_positions_of_atoms_that_moved_over_0.15_angstrom": {"Al4": [10.85, 0.32, 5.28], "Al11": [4.75, 2.4, 4.34], "Al12": [1.13, 10.52, 0.78], "Al17": [0.6, 9.97, 3.35], "Al20": [3.53, 0.18, 5.89], "La22": [6.89, 4.79, 2.47], "La24": [7.07, 4.12, 6.28], "La25": [4.53, 10.54, 2.47], "La36": [10.24, 1.02, 11.66], "O43": [8.75, -0.01, 1.75], "O51": [0.72, 0.78, 1.12], "O55": [8.15, 8.41, 2.37], "O56": [8.82, 9.55, 11.01], "O60": [0.13, 9.36, 1.76], "O64": [6.18, 2.44, 3.41], "O65": [4.91, 3.08, 5.9], "O67": [6.78, 10.54, 3.65], "O70": [0.41, 2.01, 5.0], "O71": [9.16, 0.77, 5.19], "O72": [10.28, 4.96, 2.01], "O75": [7.13, 1.82, 7.21], "O79": [2.12, 10.59, 2.61], "O82": [0.34, 10.44, 10.86], "O84": [3.98, 0.8, 4.3], "O85": [8.36, 3.98, 4.22], "O103": [2.75, 10.04, 5.79]}}, {"charge": "−1", "unpaired_electrons": 1, "carriers": "on or beside the defect", "lowest_of_the_charges_tried_at_fermi_levels": "above 4.45 eV and below 5.21 eV", "formation_energy_in_hse06_ev": 10.43, "formation_energy_in_r2scan_ev": 9.93, "correction_included_in_hse06_ev": 0.12, "O_atoms_that_moved_over_1.2_angstrom_and_may_have_moved_the_defect": 1, "shortest_new_or_shortened_unbridged_contacts_between_the_films_cations": ["Al4–Al17 at 2.78 Å"], "atoms_with_most_spin": [{"atom": "La42", "spin": 0.26, "from_where_the_vacancy_was_made_angstrom": 3.8, "bonds": "O at 2.29, O at 2.31, O at 2.35, O at 2.51, O at 2.59, O at 3.07 Å"}, {"atom": "La26", "spin": 0.22, "from_where_the_vacancy_was_made_angstrom": 2.5, "bonds": "O at 2.18, O at 2.37, O at 2.53, O at 2.60, O at 2.61, O at 2.96, O at 3.01 Å"}], "unpaired_electrons_tried_in_either_method": [1], "starts": {"HSE06": 1, "r²SCAN": 42}, "largest_force_ev_per_angstrom": 0.038, "relaxed_positions_of_atoms_that_moved_over_0.15_angstrom": {"Al4": [10.78, 0.38, 5.26], "Al9": [9.4, 4.39, 0.5], "Al11": [4.82, 2.42, 4.42], "Al12": [1.07, 10.5, 0.55], "Al17": [0.67, 10.07, 3.4], "Al20": [3.64, 0.15, 5.95], "La22": [6.9, 4.83, 2.48], "La24": [7.08, 4.14, 6.23], "La25": [4.51, 10.6, 2.57], "La26": [1.41, 1.61, 2.8], "La29": [10.18, 7.34, 1.81], "La36": [10.21, 1.11, 11.69], "La42": [8.32, 1.68, 3.21], "O43": [8.66, 0.01, 1.69], "O46": [3.41, 5.82, 3.12], "O53": [3.96, 8.52, 3.71], "O55": [8.2, 8.43, 2.3], "O56": [8.75, 9.47, 10.96], "O58": [11.03, 3.38, 0.33], "O60": [0.39, 9.4, 1.77], "O64": [6.25, 2.66, 3.51], "O65": [4.87, 3.21, 5.95], "O67": [6.81, 10.4, 3.69], "O68": [5.59, 5.86, 10.61], "O70": [0.38, 2.06, 5.08], "O71": [9.07, 0.82, 5.26], "O72": [10.29, 5.04, 1.98], "O75": [7.08, 1.84, 7.18], "O76": [2.62, 1.37, 6.68], "O77": [3.55, 3.03, 3.29], "O79": [2.21, 10.85, 3.08], "O81": [0.97, 3.5, 7.63], "O82": [0.22, 10.41, 10.75], "O84": [4.52, 0.7, 4.54], "O85": [8.4, 4.07, 4.21], "O89": [1.14, 5.97, 0.53], "O90": [4.81, 11.31, 7.18], "O95": [3.05, 10.46, 11.56], "O97": [0.94, 8.58, 4.43], "O103": [2.85, 10.02, 5.87]}}, {"charge": "−2", "unpaired_electrons": 0, "carriers": "on or beside the defect", "lowest_of_the_charges_tried_at_fermi_levels": "above 5.21 eV", "formation_energy_in_hse06_ev": 15.65, "formation_energy_in_r2scan_ev": 14.35, "correction_included_in_hse06_ev": 0.43, "O_atoms_that_moved_over_1.2_angstrom_and_may_have_moved_the_defect": 1, "shortest_new_or_shortened_unbridged_contacts_between_the_films_cations": ["Al4–Al17 at 2.79 Å"], "unpaired_electrons_tried_in_either_method": [0], "starts": {"HSE06": 1, "r²SCAN": 35}, "largest_force_ev_per_angstrom": 0.043, "relaxed_positions_of_atoms_that_moved_over_0.15_angstrom": {"Al4": [10.75, 0.43, 5.24], "Al9": [9.38, 4.4, 0.49], "Al11": [4.81, 2.45, 4.46], "Al12": [1.08, 10.51, 0.56], "Al17": [0.66, 10.09, 3.42], "Al20": [3.65, 0.16, 5.96], "La22": [6.9, 4.84, 2.49], "La24": [7.07, 4.1, 6.2], "La25": [4.49, 10.61, 2.58], "La26": [1.33, 1.64, 2.82], "La28": [3.63, 5.84, 0.49], "La29": [10.18, 7.35, 1.82], "La36": [10.23, 1.13, 11.75], "La40": [10.48, 4.47, 4.76], "La42": [8.34, 1.68, 3.21], "O43": [8.61, 0.0, 1.69], "O45": [1.06, 4.22, 3.01], "O46": [3.41, 5.83, 3.11], "O53": [3.93, 8.53, 3.69], "O54": [9.19, 4.31, 10.29], "O55": [8.21, 8.42, 2.3], "O56": [8.75, 9.46, 10.96], "O58": [11.01, 3.43, 0.28], "O60": [0.38, 9.43, 1.78], "O64": [6.27, 2.79, 3.66], "O65": [4.81, 3.21, 6.01], "O68": [5.6, 5.85, 10.62], "O70": [0.39, 2.08, 5.13], "O71": [9.03, 0.82, 5.29], "O72": [10.29, 5.06, 1.96], "O75": [7.05, 1.83, 7.2], "O76": [2.63, 1.37, 6.7], "O77": [3.54, 3.03, 3.3], "O79": [2.21, 10.85, 3.09], "O81": [1.01, 3.51, 7.65], "O82": [0.24, 10.41, 10.76], "O84": [4.55, 0.71, 4.56], "O85": [8.39, 4.14, 4.19], "O89": [1.16, 5.97, 0.53], "O90": [4.81, 11.29, 7.19], "O95": [3.07, 10.45, 11.57], "O96": [10.93, 7.61, 11.06], "O97": [0.94, 8.59, 4.44], "O103": [2.86, 10.03, 5.86]}}]}